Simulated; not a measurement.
{"formula": "LiZnNbO4", "space_group": "P4_322", "property": "piezoelectric response", "method": {"name": "r²SCAN, from the Berry phases and stresses of strained cells, the Born charges and the vibrations at Γ, at 0 K", "program": "dft", "known_error": "In our tests of r²SCAN on three crystals like wurtzite, d₃₃ was 2 to 20% from the measured one, and a soft crystal's coefficients, or those whose electrons' and atoms' parts largely cancel, can be much further off."}, "notes": ["The coefficients are the independent ones of one domain, in Voigt's notation, with x along a and y in the plane of a and b. e is for a held strain, and d for a free crystal. Both change sign in the inverted crystal.", "The remaining notes are on the crystal's structure and ground state.", "In a wide-gap oxide of Ti, V, Nb, Ta, Mo or W, the gap in r²SCAN is typically 0 to 15% below the measured edge of absorption, by our tests."], "structure": {"cell": {"a": 6.075, "c": 8.356}, "sites": [["Li", "4a", 0, 0.2153, 0], ["Zn", "4c", 0.2589, 0.2589, 0.625], ["Nb", "4b", 0.5, 0.2128, 0], ["O", "8d", 0.0163, 0.2631, 0.2529], ["O", "8d", 0.2657, 0.4816, 0.0159]], "relaxed_in": "r²SCAN", "starting_structure": "a measured one from the Crystallography Open Database"}, "values": {"largest_longitudinal_e_C_per_m2": 0.0, "largest_longitudinal_d_pC_per_N": 0.0, "largest_shear_d_pC_per_N": 1.6, "size_of_hydrostatic_d_pC_per_N": 0.0, "largest_longitudinal_g_mV_m_per_N": 0.0, "largest_thickness_coupling_k2_percent": 0.0, "largest_shear_thickness_coupling_k2_percent": 0.0, "largest_clamped_film_e31f_C_per_m2": 0.12, "largest_harvesting_figure_GPa": 0.11, "e_C_per_m2": {"e14": -0.12}, "d_pC_per_N": {"d14": -1.6}, "elastic_constants_GPa": {"C11": 213, "C12": 66.5, "C13": 102, "C33": 164, "C44": 73.8, "C66": 29.4}}, "ground_state": {"method": "r²SCAN", "program": "dft", "energy_above_hull_meV_per_atom": 0, "magnetic_order": "none"}, "notes_on_the_results": {"notes": ["Its symmetry allows a shear response alone, and no longitudinal one. Of e₁₄, −0.04 comes from the electrons with the atoms held, and −0.08 from the atoms' shifts, to which the vibration at 135 cm⁻¹ (53% Zn, 22% O and 21% Nb, by kinetic energy) gives −0.11.", "A plate's most nearly longitudinal thickness vibration has a coupling k² of under 0.1%, however the plate is cut. A shear thickness vibration's k² is under 0.1% in any cut.", "In a film that its substrate holds in the plane, the transverse coefficient e₃₁,f, which is the charge on its faces for a stretch in the plane, is up to 0.12 C/m² in size, with the film's normal along (x, y, z) = (0.35, 0.93, 0.13). With that normal, e₃₁,f is −0.12 C/m² for a stretch along (x, y, z) = (0.70, −0.17, −0.69), against +0.11 for one across that. Of the −0.12, −0.04 comes from the electrons with the atoms held, and −0.08 from the atoms' shifts, to which the vibration at 135 cm⁻¹ (53% Zn, 22% O and 21% Nb, by kinetic energy) gives −0.11. The harvesting figure e₃₁,f²/ε is up to 0.11 GPa, with the normal along (x, y, z) = (0.35, 0.93, 0.12), where the film's relative permittivity is 14.4.", "The largest shear coefficient of any cut is 1.6 pC/N in size, with the field along any direction normal to c, and the shear in the plane normal to the field. The crystal isn't polar, so an equal pressure on all sides gives no polarisation."]}, "run_times": {"this_property": ["r²SCAN DFPT Γ-point phonons, permittivity and Born charges with their ground state (28 atoms, 36 k-points, further k-points of its own for the field's response): 75 s on 16 vCPUs (AMD EPYC).", "r²SCAN single point with Berry-phase polarisation, 5 runs (28 atoms, 48 k-points): 12 to 29 s each on 4 vCPUs, summing to 1.8 min.", "Together these used 27 vCPU-minutes."]}}